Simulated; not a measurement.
{"formula": "C2H7N3S", "space_group": "P2_1/c", "property": "band gap", "method": {"name": "HSE06, without phonons or spin–orbit coupling, but for the values that name the coupling", "program": "dft", "known_error": "In our tests on crystals of molecules or rare-gas atoms, HSE06's gap was 2 to 4.6 eV narrower than our G₀W₀'s and 3.8 narrower than one measured band gap, though 0.3 above one edge of absorption."}, "notes": ["HSE06's band edges were sought on its k-mesh, at points where the ground state's bands lie at or near their edges, and where its own levels pointed to a narrower gap. So a place that symmetry doesn't fix is usually taken from those bands, and is only rough.", "Coordinates of k are in the reciprocal axes of the conventional cell."], "structure": {"cell": {"a": 8.546, "b": 5.867, "c": 11.735, "beta": 127.86}, "sites": [["C", "4e", 0.1394, 0.0578, 0.4254], ["C", "4e", 0.3047, 0.6415, 0.8388], ["H", "4e", -0.0166, 0.0388, 0.3786], ["H", "4e", 0.0394, 0.6275, 0.3974], ["H", "4e", 0.1597, 0.2096, 0.3829], ["H", "4e", 0.2283, 0.0736, 0.5428], ["H", "4e", 0.2675, 0.6498, 0.5504], ["H", "4e", 0.3548, 0.5181, 0.3732], ["H", "4e", 0.4533, 0.6487, 0.2955], ["N", "4e", 0.1853, 0.6464, 0.4404], ["N", "4e", 0.2028, 0.6429, 0.8918], ["N", "4e", 0.3806, 0.6606, 0.3383], ["S", "4e", 0.3295, 0.0993, 0.2687]], "relaxed_in": "r²SCAN+rVV10", "starting_structure": "a measured one from the Crystallography Open Database"}, "values": {"band_gap_eV": 4.97, "gap_type": "indirect, but nearly direct", "valence_top_at": "near k = (0.49, 0.14, −0.02)", "conduction_bottom_at": "near k = (0.3, 0, 0.14)", "least_direct_gap_eV": 5.0, "least_direct_gap_at": "near k = (0.33, 0.05, 0.13)", "band_gap_with_spin_orbit_eV": 4.96}, "ground_state": {"method": "r²SCAN+rVV10", "program": "dft", "energy_above_hull_meV_per_atom": 158, "band_gap_eV": 4.1, "magnetic_order": "none"}, "notes_on_the_results": {"notes": ["At their nearest, the two edges' k-points lie 0.21 Å⁻¹ apart.", "The gap with spin–orbit coupling is HSE06's, less the 0.01 eV that the coupling takes from the gap in r²SCAN on this structure.", "The remaining notes are on the crystal's structure and ground state.", "Its volume ends 7% smaller than in the measured structure from which it began. The calculation leaves out thermal and zero-point expansion."]}, "run_times": {"this_property": ["HSE06 single point with band energies (52 atoms, 18 k-points, bands at 9 k-points): 26 s on 16 vCPUs (AMD EPYC).", "r²SCAN single point, 2 runs (52 atoms): 6 s (24 k-points) and 11 s (96 k-points) on 16 vCPUs (AMD EPYC).", "r²SCAN single point with band energies, 3 runs (52 atoms, 24 k-points): from 6 s (bands at 26 k-points) to 15 s (bands at 74 k-points) on 16 vCPUs (AMD EPYC), summing to 31 s.", "r²SCAN+SOC single point with band energies (52 atoms, 24 k-points, with a search for the band edges over many further k-points): 13 s on 16 vCPUs (AMD EPYC).", "Together these used 23 vCPU-minutes.", "Of these, the runs added for a study of the band edges with spin–orbit coupling (methods run: r²SCAN, r²SCAN+SOC) used 16 vCPU-minutes.", "A calculation may also rest on runs that weren't added for it."]}}